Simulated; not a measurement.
{"formula": "KHfPS5", "space_group": "C2/m", "property": "spin–orbit splittings at the band edges", "method": {"name": "r²SCAN with spin–orbit coupling", "program": "dft", "known_error": "In our tests on 11 semiconductors with no atom heavier than tellurium, r²SCAN's split-off energies were typically 5% under the measured ones (in Carrier and Wei, arXiv:cond-mat/0403409), while its gaps are usually too narrow, and its spin splittings have had only one test against measurement (Sakano et al., arXiv:1205.3005)."}, "notes": ["The bands, and so the gap, were made self-consistent with spin–orbit coupling, with no atom moved.", "The crystal has an inversion, which with time reversal keeps every level twofold, so no band's spins are split.", "Coordinates of k are in the reciprocal axes of the conventional cell.", "The remaining notes are on the crystal's structure and ground state.", "The gap in r²SCAN+rVV10 is typically 20 to 30% too narrow, by our tests."], "values": {"r²SCAN_gap_without_the_coupling_eV": 2.33, "r²SCAN_gap_with_the_coupling_eV": 2.33, "valence_top_at": "near k = (0.01, 0.41, −0.49)", "conduction_bottom_at": "zone-boundary point k = (1, 0, 0)", "valence_spin_splitting_meV": 0, "valence_spin_splitting_coefficient_α_eV_Å": 0, "conduction_spin_splitting_meV": 0, "conduction_spin_splitting_coefficient_α_eV_Å": 0}, "structure": {"cell": {"a": 17.888, "b": 7.366, "c": 6.3, "beta": 98.43}, "sites": [["K", "4i", 0.2252, 0, 0.2259], ["Hf", "4g", 0, 0.2274, 0], ["P", "4i", 0.3642, 0, 0.7777], ["S", "4i", 0.0653, 0, 0.8207], ["S", "4i", 0.2522, 0, 0.7389], ["S", "4i", 0.4111, 0, 0.1039], ["S", "8j", 0.0904, 0.275, 0.3477]], "relaxed_in": "r²SCAN+rVV10", "starting_structure": "a guess, made by putting other elements into another crystal's structure, and relaxing or resizing it with learned potentials"}, "ground_state": {"method": "r²SCAN+rVV10", "program": "dft", "energy_above_hull_meV_per_atom": 0, "magnetic_order": "none"}, "notes_on_the_results": {"notes": ["Without the coupling, neither edge is a threefold level that lies clear of the other bands, so no split-off energy is given."]}, "run_times": {"this_property": ["r²SCAN single point (16 atoms, 24 k-points): 16 s on 4 vCPUs (Intel Xeon).", "r²SCAN single point (16 atoms, 96 k-points): 5 s on 16 vCPUs (AMD EPYC).", "r²SCAN single point with band energies, 2 runs (16 atoms, 24 k-points): 7 s (bands at 32 k-points) and 10 s (bands at 79 k-points) on 16 vCPUs.", "r²SCAN single point with band energies (16 atoms, 24 k-points, bands at 26 k-points): 21 s on 4 vCPUs (Intel Xeon).", "r²SCAN+SOC single point with band energies (16 atoms, 24 k-points, with a search for the band edges over many further k-points): 22 s on 16 vCPUs (AMD EPYC).", "Together these used 14 vCPU-minutes."]}}